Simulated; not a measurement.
{"formula": "CuF2", "space_group": "P2_1/c", "property": "magnetic ground state among collinear orders", "method": {"name": "r²SCAN", "program": "dft", "known_error": "On insulators without a U in our tests, it told rightly whether a magnet has a net moment or is an antiferromagnet in 124 of 135, missed measured ordered moments by 0.4 μB on average, and gave an order to 9 of 22 that really have none. Its competing phases and elements may have used any of our builds. Put on one zero, their energies agreed within 0.13 meV per atom in nine of ten, but about one magnetic run in fifty ended in another state."}, "notes": ["The moments are spins alone, and a site's is that within a sphere whose radius is about 0.4 of its atom's shortest bond."], "caution": "Some of these results are doubtful; see the notes after them.", "structure": {"cell": {"a": 3.331, "b": 4.528, "c": 5.303, "beta": 120.59}, "sites": [["Cu", "2a", 0, 0, 0], ["F", "4e", 0.2484, 0.1995, 0.7906]], "relaxed_in": "r²SCAN", "starting_structure": "a calculated one from the Open Quantum Materials Database"}, "values": {"magnetic_order": "antiferromagnetic", "kind_of_order_is_decided_in_this_method": true, "net_moment_μB_per_formula_unit": 0.0, "site_moments_μB": {"Cu": [0.74, -0.74]}, "list_of_orders_from_another_structure_or_filling": [{"order": "the ground state's order (spins opposed in all of the Cu–Cu pairs at 3.29 Å, half at 3.59 Å and half at 4.51 Å)", "energy_meV_per_magnetic_atom": -13.5}, {"order": "spins opposed in none of the Cu–Cu pairs at 3.29 Å, all at 3.59 Å and none at 4.51 Å", "energy_meV_per_magnetic_atom": -12.8}, {"order": "spins opposed in all of the Cu–Cu pairs at 3.29 Å, half at 3.59 Å and none at 4.51 Å", "energy_meV_per_magnetic_atom": -11.4}, {"order": "spins opposed in none of the Cu–Cu pairs at 3.29 Å, half at 3.59 Å and half at 4.51 Å", "energy_meV_per_magnetic_atom": -11.2}, {"order": "parallel spins", "energy_meV_per_magnetic_atom": 0}]}, "measured": ["The measured magnetic order is antiferromagnetic, at 1.9 K, by neutron diffraction, on a powder (Chatterji and Hansen, arXiv:1106.1349, 2011).", "The measured ordered moment of its Cu atoms is 0.75 μB, at 1.9 K, by neutron diffraction, on a powder (Chatterji and Hansen, arXiv:1106.1349, 2011).", "A real order can be non-collinear, or repeat over a longer distance than any of the few arrangements that are calculated.", "An ordered moment that is measured by neutrons includes the orbital part, and in an antiferromagnet is lowered by zero-point fluctuations of the spins, while a calculated one is the spin within a sphere."], "ground_state": {"method": "r²SCAN", "program": "dft", "energy_above_hull_meV_per_atom": 0}, "notes_on_the_results": {"notes": ["By their coarse meshes of k-points, the list's energies can be several meV off.", "The runs in the list of orders had another structure, spin state or filling of the orbitals than the ground state, so their energies don't measure the coupling of its spins.", "The crystal's relaxation began in space group Pnnm with 6 atoms in the primitive cell, and didn't keep that symmetry.", "Only estimates put some other structures of this formula higher, so one may still be lower. They rest partly on a stored DFT result in the DFT code's r²SCAN, and partly on a structure that a learned potential relaxed, and DFT didn't.", "Spins are opposed in all of the Cu–Cu pairs at 3.33 Å and in all at 3.49 Å. The spins form alternating (1 0 −2) layers, 2.5 Å apart.", "This is the lowest state found from eight collinear starts. The list's distances and energies, per Cu, are from rougher runs with fewer k-points, on the structure to which parallel spins first relaxed. With the two compared states relaxed and with the full k-points, this state lies 27 meV per Cu below parallel spins. The list leaves out further states, from −10.1 up. In the list, the state at 0 is a metal.", "Parallel spins gain 58 meV per Cu by a distortion that changes the crystal's symmetry, to which an opposed order led, and the comparison allows for that.", "Without a U, the gap in r²SCAN of a compound with moments on an open d shell can be several times too narrow."]}}